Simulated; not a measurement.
{"formula": "La2NiAu", "space_group": "Pmc2_1", "property": "plasma frequency and Fermi velocity", "method": {"name": "r²SCAN", "program": "The DFT code and BoltzTraP2 26.3.1", "known_error": "In our tests on 28 metals, its plasma frequencies missed the measured ones by 13% in the median and were mostly too high, most of all in the magnets Fe and FeSn, at 1.7 and 2.6 times the measured."}, "notes": ["BoltzTraP2 interpolated the bands from 180 irreducible k-points. The sums over the Fermi surface are at 300 K, without spin–orbit coupling. The plasma frequency is Drude's, unscreened. All electrons are taken to have one mean free path λ, which isn't calculated. Correlations that make electrons heavier are left out."], "caution": "The crystal's structure or ground state is in some doubt; see the notes after the results.", "structure": {"cell": {"a": 4.661, "b": 5.759, "c": 7.552}, "sites": [["La", "2a", 0, 0.1337, 0], ["La", "2b", 0.5, 0.3898, 0.3678], ["Ni", "2a", 0, 0.3865, 0.6388], ["Au", "2b", 0.5, 0.1131, 0.7172]], "relaxed_in": "r²SCAN", "starting_structure": "a calculated one from the Open Quantum Materials Database"}, "values": {"plasma_frequency_eV": 2.97, "rms_fermi_velocity_1e5_m_per_s": 3.05, "resistivity_times_mean_free_path_1e-16_ohm_m2": 18.7, "lowest_plasma_frequency_eV": 2.77, "highest_plasma_frequency_eV": 3.11, "resistivity_times_mean_free_path_along_best_axis_1e-16_ohm_m2": 18.1, "resistivity_times_mean_free_path_along_worst_axis_1e-16_ohm_m2": 19.3}, "ground_state": {"method": "r²SCAN", "program": "dft", "energy_above_hull_meV_per_atom": 33, "magnetic_order": "none"}, "notes_on_the_results": {"notes": ["The plasma frequency is 3.11 eV along b, 3.02 along c and 2.77 along a, with a root mean square of 2.97. On their own k-mesh, these sums have 0.92 states per eV and atom at the Fermi level.", "The resistivity times λ is 18.1 × 10⁻¹⁶ Ω m² along b, 18.9 along c and 19.3 along a, with a harmonic mean of 18.7.", "The remaining notes are on the crystal's structure and ground state.", "The crystal lies 33 meV per atom above another structure of this formula, one built by analogy with a form of La₂NiSb, in space group Pnma."]}, "run_times": {"this_property": ["r²SCAN single point with band energies (8 atoms, 240 k-points, bands at 80 k-points): 45 s on 4 vCPUs (AMD EPYC).", "r²SCAN single point with band energies, 2 runs (8 atoms, 240 k-points): 18 s (bands at 180 k-points) and 35 s (bands at 320 k-points) on 16 vCPUs (AMD EPYC).", "BoltzTraP2, band interpolation and Boltzmann transport, 2 runs (8 atoms, 6 bands): 3 s (80 irreducible k-points) and 3 s (180 irreducible k-points) on 4 vCPUs (AMD EPYC).", "Together these used 18 vCPU-minutes."]}}